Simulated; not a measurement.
{"formula": "Mg4Rh2GeSi", "space_group": "P-6m2", "property": "optical response and colour of a metal", "method": {"name": "r²SCAN", "program": "dft", "known_error": "In our tests on 21 metals, its reflectance near 633 nm missed the measured one by 4 percentage points in the median, but by 19 to 28 in copper, TiN and AuAl₂, and in an earlier test by 38 in VN."}, "notes": ["The spectrum is that of independent particles, without local fields or spin–orbit coupling. The free electrons' damping isn't calculated, but taken as 0.1 eV. The transitions between bands are smeared by 0.1 eV, and their lifetimes, which would smooth peaks and dips, are left out.", "The lowest plasmon is taken as the first energy at which ε₁ rises through zero with an ε₂ under 2, or under 5 if that zero is sharp. The strongest peak of energy loss can lie far higher. Over 8 eV ε₁ often grazes zero, so the plasmon can be many eV wide, and another zero could have counted. Its energy hasn't been tested against measurement."], "values": {"unscreened_plasma_energy_of_free_electrons_eV": 5.15, "least_unscreened_plasma_energy_over_polarisations_eV": 1.14, "polarisation_of_plasmon_and_onset": "across c", "lowest_plasmon_eV": 16.57, "interband_onset_eV": null, "reflectance_percent": {"450 nm": 53, "550 nm": 57, "633 nm": 54, "650 nm": 53}, "permittivity_at_633_nm": {"ε1": 0.55, "ε2": 16}, "dip_in_reflectance": {"wavelength_nm": 680, "reflectance_percent": 52}, "interband_ε2": {"0.5 eV": 4.6, "0.75 eV": 22, "1 eV": 19, "1.25 eV": 17, "1.5 eV": 13, "2 eV": 15, "3 eV": 9.5, "5 eV": 6.8}, "colour_CIELAB": {"L*": 80, "a*": -4, "b*": 4, "C*": 5}, "sunlight_absorbed_by_an_opaque_piece_percent": 43, "daylight_through_a_10_nm_film_percent": 28, "width_of_hyperbolic_range_eV": 0.31, "absorption_of_a_small_sphere_in_water_um2_per_um3": {"400 to 700 nm": 22, "700 to 1350 nm": 4.2}, "mean_interband_ε2_from_800_to_2500_nm": 17}, "structure": {"cell": {"a": 4.217, "c": 8.827}, "sites": [["Mg", "2g", 0, 0, 0.3369], ["Mg", "2h", "1/3", "2/3", 0.1676], ["Rh", "1a", 0, 0, 0], ["Rh", "1d", "1/3", "2/3", 0.5], ["Ge", "1e", "2/3", "1/3", 0], ["Si", "1f", "2/3", "1/3", 0.5]], "relaxed_in": "r²SCAN", "starting_structure": "a calculated one from the Open Quantum Materials Database"}, "ground_state": {"method": "r²SCAN", "program": "dft", "energy_above_hull_meV_per_atom": 22, "magnetic_order": "none"}, "notes_on_the_results": {"notes": ["A reflectance is a flat surface's at normal incidence, and the colour is that of its mirror reflection in daylight. They and ε are means over polarisations. The film is free-standing, and the sunlight is AM1.5G. The sphere is far smaller than the wavelength, and a value for a range is a mean over photon energy. The dip is the lowest clear local minimum from 390 to 750 nm, and its place is only rough.", "The crystal is so anisotropic that the film is calculated from the whole tensor of ε, and not from its mean. The film's value is the daylight that passes through flat grains which are much wider than the wavelength, averaged over all their orientations, for unpolarised light that falls face on. A single crystal 10 nm thick would pass 24 to 32%, depending on its orientation. A film whose grains are far smaller than its thickness would pass 29%, by Bruggeman's effective medium. We haven't tested either model of the grains against a measured film, and grains of a size between them can give a value outside both.", "The free electrons' plasma energy is 5.15 eV (6.3 across c and 1.1 along c). The plasmon is given for light polarised across c, where the crystal conducts best. That polarisation's ε₁ first rises through zero at 3.20 eV, but with an ε₂ of 4.7 that is too damped to count as a plasmon. With such a loss a zero counts only if its width is under a fifth of its energy, and this one's width is 0.76 eV. The lowest zero that is sharp, or has little loss, is the plasmon at 16.57 eV.", "Up to 8 eV, the mean ε₂ of the transitions between bands has local peaks of 22 at 0.8 eV, 15 at 2.0 eV, 12 at 4.1 eV and 8.2 at 5.6 eV. For light polarised across c, the ε₂ of the transitions between bands is already over 1 at 0.3 eV, the lowest energy that is looked at, so no onset is given. A clear window, in which it stays under 1 just above the plasmon, is looked for only where the plasmon lies under 5 eV.", "At 633 nm, by axis, ε is −6.8 + 18i across c and 15 + 11i along c. Depending on the polarisation, it reflects 61% across c and 41% along c, a contrast of 20 points.", "Between 0.5 and 5 eV, a small sphere of it in water absorbs with its most prominent peak at 3.04 eV, where its cross-section for each volume is 43 μm² per μm³ and ε is −1.8 + 5.1i for the polarisation that absorbs most. By 5 eV that cross-section has risen further, to 59. The sphere's plasmon needs ε₁ near −3.5 and a small ε₂.", "From 0.40 eV to 0.71 eV the crystal is hyperbolic: ε₁ is negative for one polarisation and positive for another, and in both larger in size than ε₂. The loss matters least at 0.46 eV, where ε is −142 + 43i across c and 6.4 + 1.8i along c. Its lower end is set by the positive ε₁, and just beyond it ε is 2.7 + 3.3i along c. Its upper end is set by the negative ε₁, and just beyond it ε is −41 + 41i across c."]}, "run_times": {"this_property": ["r²SCAN single point with independent-particle optics (8 atoms, 500 k-points, 98 bands, k·p interpolation between the k-points): 46 s on 4 vCPUs (AMD EPYC)."]}}